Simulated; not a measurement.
{"formula": "K3Pb2PaO6", "space_group": "P-3m1", "property": "electric field gradients and quadrupole couplings", "method": {"name": "r²SCAN", "program": "dft", "known_error": "In our tests on 74 crystals, 83 quadrupole couplings of various elements lay typically 10% from the measured ones, and within 25% four times in five, though small ones can be far off."}, "notes": ["The gradients are for atoms at rest. Vzz is the tensor's principal value of largest size. A coupling is the size of eQVzz/h, for the isotope's tabulated quadrupole moment Q (Stone, IAEA, INDC(NDS)-0833, 2021). A site's number counts its element's sites in the structure's order. The gradients are calculated with harder PAW data than usual, which can change the gradients at elements other than Pa by about a tenth.", "Spin–orbit coupling is left out, which can move the gradients at and beside Pb and Pa. In our tests it moved some heavy elements' by next to nothing, and Bi's in Bi₂Se₃ by over half.", "The remaining notes are on the crystal's structure and ground state.", "Few compounds of Pa have been made, so a missing competing phase is likelier than usual.", "Where empty 5f levels set the gap, that in r²SCAN can be far narrower than a hybrid functional's, and we haven't tested it against measurement.", "With spin–orbit coupling a gap in r²SCAN is usually too narrow, so it needn't be nearer the real one than the gap without."], "values": {"sites": {"K1": {"Vzz_1e21_V_per_m2": -4.01, "asymmetry": 0.0, "isotope": "39K", "quadrupole_coupling_size_MHz": 5.84, "highest_NQR_line_MHz": 2.92}, "K2": {"Vzz_1e21_V_per_m2": 0.63, "asymmetry": 0.0, "isotope": "39K", "quadrupole_coupling_size_MHz": 0.92, "highest_NQR_line_MHz": 0.46}, "Pb": {"Vzz_1e21_V_per_m2": -42.1, "asymmetry": 0.0}, "Pa": {"Vzz_1e21_V_per_m2": -9.67, "asymmetry": 0.0, "Vzz_axis": "along c"}, "O": {"Vzz_1e21_V_per_m2": 5.01, "asymmetry": 0.18, "isotope": "17O", "quadrupole_coupling_size_MHz": 3.1, "highest_NQR_line_MHz": 0.924}}}, "structure": {"cell": {"a": 6.173, "c": 7.126}, "sites": [["K", "1a", 0, 0, 0], ["K", "2d", "1/3", "2/3", 0.3713], ["Pb", "2d", "1/3", "2/3", 0.8478], ["Pa", "1b", 0, 0, 0.5], ["O", "6i", 0.1643, 0.8357, 0.6802]], "relaxed_in": "r²SCAN", "starting_structure": "a calculated one from the Alexandria database"}, "ground_state": {"method": "r²SCAN", "program": "dft", "energy_above_hull_meV_per_atom": 0, "magnetic_order": "none"}, "run_times": {"this_property": ["r²SCAN single point with electric field gradients (12 atoms, 180 k-points, 800 eV cutoff): 43 s on 4 vCPUs (Intel Xeon)."]}}